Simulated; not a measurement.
{"formula": "Pb3(XeF2)11(PF6)6", "space_group": "C2/m", "property": "electric field gradients and quadrupole couplings", "method": {"name": "r²SCAN+rVV10", "program": "dft", "known_error": "In our tests on 74 crystals, 83 quadrupole couplings of various elements lay typically 10% from the measured ones, and within 25% four times in five, though small ones can be far off."}, "notes": ["The gradients are for atoms at rest. Vzz is the tensor's principal value of largest size. A coupling is the size of eQVzz/h, for the isotope's tabulated quadrupole moment Q (Stone, IAEA, INDC(NDS)-0833, 2021). A site's number counts its element's sites in the structure's order.", "Spin–orbit coupling is left out, which can move the gradients at and beside Pb and Xe. In our tests it moved some heavy elements' by next to nothing, and Bi's in Bi₂Se₃ by over half.", "We haven't compared a gradient at Pb1 and Pb2 with measurement, so the known error doesn't cover it.", "The remaining notes are on the crystal's structure and ground state.", "Without spin–orbit coupling, the gap in r²SCAN+rVV10 of a halide of Tl or Pb is typically about 10% too narrow.", "With spin–orbit coupling a gap in r²SCAN+rVV10 is usually too narrow, so it needn't be nearer the real one than the gap without."], "caution": "The crystal's structure or ground state is in some doubt; see the notes after the results.", "values": {"sites": {"Pb1": {"Vzz_1e21_V_per_m2": -5.39, "asymmetry": 0.34}, "Pb2": {"Vzz_1e21_V_per_m2": 4.76, "asymmetry": 0.3}, "P1": {"Vzz_1e21_V_per_m2": 1.26, "asymmetry": 0.32}, "P2": {"Vzz_1e21_V_per_m2": 1.35, "asymmetry": 0.03}, "P3": {"Vzz_1e21_V_per_m2": 1.42, "asymmetry": 0.31}, "Xe1": {"Vzz_1e21_V_per_m2": 240, "asymmetry": 0.03, "Vzz_axis": "along b (towards a neighbouring F)", "isotope": "131Xe", "quadrupole_coupling_size_MHz": 661, "highest_NQR_line_MHz": 331}, "Xe2": {"Vzz_1e21_V_per_m2": 255, "asymmetry": 0.04, "Vzz_axis": "towards a neighbouring F", "isotope": "131Xe", "quadrupole_coupling_size_MHz": 704, "highest_NQR_line_MHz": 352}, "Xe3": {"Vzz_1e21_V_per_m2": 253, "asymmetry": 0.01, "Vzz_axis": "towards a neighbouring F", "isotope": "131Xe", "quadrupole_coupling_size_MHz": 698, "highest_NQR_line_MHz": 349}, "Xe4": {"Vzz_1e21_V_per_m2": 258, "asymmetry": 0.03, "Vzz_axis": "towards a neighbouring F", "isotope": "131Xe", "quadrupole_coupling_size_MHz": 710, "highest_NQR_line_MHz": 355}, "F1": {"Vzz_1e21_V_per_m2": 23.4, "asymmetry": 0.03}, "F2": {"Vzz_1e21_V_per_m2": 19.1, "asymmetry": 0.02}, "F3": {"Vzz_1e21_V_per_m2": 19.5, "asymmetry": 0.02}, "F4": {"Vzz_1e21_V_per_m2": 19.1, "asymmetry": 0.01}, "F5": {"Vzz_1e21_V_per_m2": 19.1, "asymmetry": 0.01}, "F6": {"Vzz_1e21_V_per_m2": 19.5, "asymmetry": 0.01}, "F7": {"Vzz_1e21_V_per_m2": 18.2, "asymmetry": 0.13}, "F8": {"Vzz_1e21_V_per_m2": 19.2, "asymmetry": 0.03}, "F9": {"Vzz_1e21_V_per_m2": 18.9, "asymmetry": 0.02}, "F10": {"Vzz_1e21_V_per_m2": 18.7, "asymmetry": 0.08}, "F11": {"Vzz_1e21_V_per_m2": 18.7, "asymmetry": 0.03}, "F12": {"Vzz_1e21_V_per_m2": 22.6, "asymmetry": 0.12}, "F13": {"Vzz_1e21_V_per_m2": 23.9, "asymmetry": 0.15}, "F14": {"Vzz_1e21_V_per_m2": 23.0, "asymmetry": 0.14}, "F15": {"Vzz_1e21_V_per_m2": 23.5, "asymmetry": 0.08}, "F16": {"Vzz_1e21_V_per_m2": 19.3, "asymmetry": 0.02}, "F17": {"Vzz_1e21_V_per_m2": 19.5, "asymmetry": 0.04}, "F18": {"Vzz_1e21_V_per_m2": 19.1, "asymmetry": 0.03}, "F19": {"Vzz_1e21_V_per_m2": 25.0, "asymmetry": 0.03}, "F20": {"Vzz_1e21_V_per_m2": 19.2, "asymmetry": 0.04}}}, "structure": {"cell": {"a": 12.777, "b": 11.414, "c": 18.087, "beta": 106.41}, "sites": [["Pb", "2a", 0, 0, 0], ["Pb", "4i", 0.381, 0, 0.6404], ["P", "4i", 0.1577, 0, 0.4419], ["P", "4i", 0.2053, 0, 0.8005], ["P", "4i", 0.3388, 0, 0.1937], ["Xe", "2b", 0, 0.5, 0], ["Xe", "4e", 0.25, 0.25, 0], ["Xe", "8j", 0.0681, 0.2216, 0.1993], ["Xe", "8j", 0.1147, 0.2669, 0.6], ["F", "4g", 0, 0.3239, 0], ["F", "4i", 0.0344, 0, 0.3898], ["F", "4i", 0.1025, 0, 0.8351], ["F", "4i", 0.1214, 0, 0.5203], ["F", "4i", 0.2025, 0, 0.3673], ["F", "4i", 0.2257, 0, 0.2154], ["F", "4i", 0.2888, 0, 0.4967], ["F", "4i", 0.2775, 0, 0.1021], ["F", "4i", 0.3119, 0, 0.765], ["F", "4i", 0.4043, 0, 0.2869], ["F", "4i", 0.4565, 0, 0.176], ["F", "8j", 0.0194, 0.3722, 0.4281], ["F", "8j", 0.0435, 0.3048, 0.2907], ["F", "8j", 0.0932, 0.1393, 0.1064], ["F", "8j", 0.1306, 0.1314, 0.9612], ["F", "8j", 0.161, 0.359, 0.8061], ["F", "8j", 0.1498, 0.1003, 0.7402], ["F", "8j", 0.1611, 0.1414, 0.4436], ["F", "8j", 0.2486, 0.1659, 0.6261], ["F", "8j", 0.2338, 0.4007, 0.1386]], "relaxed_in": "r²SCAN+rVV10", "starting_structure": "a measured one from the Crystallography Open Database"}, "ground_state": {"method": "r²SCAN+rVV10", "program": "dft", "energy_above_hull_meV_per_atom": 0, "magnetic_order": "none"}, "notes_on_the_results": {"notes": ["By Löwdin's projections, Xe2's p orbital along the axis of Vzz holds 0.76 electrons, and the two across it 1.99 each on average; Xe3's p orbital along the axis of Vzz holds 0.77 electrons, and the two across it 1.99 each on average; Xe4's p orbital along the axis of Vzz holds 0.76 electrons, and the two across it 1.99 each on average. These counts move charge from anions to cations, so they compare only between sites with like neighbours, and to about 0.03 electron. In our tests such counts followed large changes of a gradient, but not always those of about 10%.", "The remaining notes are on the crystal's structure and ground state.", "The crystal's relaxation moved far from the starting structure.", "Its volume ends 5% smaller than in the measured structure from which it began. The calculation leaves out thermal and zero-point expansion.", "The ground state's band edges weren't searched for again with spin–orbit coupling, so its gap with that may be too wide."]}, "run_times": {"this_property": ["r²SCAN+rVV10 single point with electric field gradients (78 atoms, 30 k-points): 49 s on 16 vCPUs (AMD EPYC).", "r²SCAN+rVV10 single point (78 atoms, 30 k-points): 2.7 min on 16 vCPUs (Intel Xeon).", "Together these used 56 vCPU-minutes."]}}